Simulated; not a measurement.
{"formula": "Ba5(BO3)3F", "space_group": "Pnma", "property": "the gap and the moments in HISS, a hybrid with two range separations", "method": {"name": "a middle-range hybrid, starting from the crystal as relaxed in r²SCAN", "program": "dft", "run_in": "HISS", "in_general": "HISS has exact exchange only at middle range (Lucero et al., 2012). Spin–orbit coupling and zero-point motion are left out. Allowing for those, in our tests it usually beat HSE06 in main-group semiconductors above 1.5 eV (tetrahedral ones mostly within 0.3), copper and silver halides, and wide-gap ionic crystals, though there it stays too narrow. Narrower gaps were too wide, and transition-metal oxides' by up to 3 eV. The DFT code gives the levels and the moments, and our own scripts find the band edges among them.", "caveats": ["The authors of HISS fitted its three parameters partly to the band gaps of a small set of solids, and this crystal may have been among them."]}, "notes": ["The DFT code calculated the crystal as relaxed in r²SCAN, with no atom moved, in HISS, which has exact exchange only at middle range, on PBE: at most 36%, where two electrons are 0.8 Å apart, and none where they meet or are far apart."], "values": {"band_gap_by_HISS_in_eV": 6.48, "excess_of_the_least_direct_gap_over_the_band_gap_by_HISS_in_eV": 0}, "structure": {"cell": {"a": 7.634, "b": 14.835, "c": 10.304}, "sites": [["Ba", "4c", 0.2125, 0.25, 0.021], ["Ba", "8d", 0.0258, 0.6103, 0.2525], ["Ba", "8d", 0.2463, 0.1194, 0.3739], ["B", "4c", 0.2212, 0.25, 0.6145], ["B", "8d", 0.1986, 0.0403, 0.0602], ["O", "4c", 0.067, 0.25, 0.5452], ["O", "4c", 0.2194, 0.25, 0.7493], ["O", "4c", 0.3801, 0.25, 0.5507], ["O", "8d", 0.0919, 0.0892, 0.1429], ["O", "8d", 0.2211, 0.0374, 0.6048], ["O", "8d", 0.2252, 0.0681, 0.9332], ["F", "4c", 0.3958, 0.25, 0.2356]], "relaxed_in": "r²SCAN", "starting_structure": "a measured one from the Crystallography Open Database"}, "notes_on_the_results": {"notes": ["Band gap (HISS): 6.48 eV, direct, at Γ. r²SCAN's own gap is 4.63 eV, and direct."]}, "run_times": {"this_calculation": ["HISS single point with band energies (72 atoms, 4 k-points, bands at 6 k-points): 10 min on 32 vCPUs (Intel Xeon)."]}}